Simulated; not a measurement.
{"defect": "interstitial O", "place": "1.2 Å into the Si₀.₂₅Ge₀.₇₅ from interface 1, relaxed Si₀.₂₅Ge₀.₇₅(001) under SiO₂", "stack": "SiO₂ on relaxed Si₀.₂₅Ge₀.₇₅(001)", "series": ["interstitial O in a stack of SiO₂ on relaxed Si₀.₂₅Ge₀.₇₅(001), by its depth at interface 1, relaxed Si₀.₂₅Ge₀.₇₅(001) under SiO₂"], "model": "The clean cell has 212 atoms and is 11.2 × 11.2 Å in the plane. It repeats 18 Å of Si₀.₂₅Ge₀.₇₅ and 12 Å of amorphous SiO₂, with no vacuum. In the plane the Si₀.₂₅Ge₀.₇₅ has r²SCAN's lattice constant (a = 5.611 Å). The alloy is ordered, but its atoms that bond to the film's anions are all Si, and those that bear H are Ge. Its band edges are those of a 16-atom cell of another order, which in r²SCAN lay within 0.06 eV (about 10% of the gap) of the mean of six random 64-atom ones. The film is one small, fully bonded network of about 2.2 g/cm³, which stands in for the glass. The channel's atoms with one, two and three bonds to O number 5, 2 and 1 at interface 1, and 4, 3 and 2 at interface 2. The cell has the bonds of a model of SiO₂ on relaxed Si₀.₅Ge₀.₅(001). That is one of 48 networks that were annealed by switching bonds under a model of springs, with four H atoms on chosen sorts of site. The learned potential PET-MAD relaxed the lowest, and r²SCAN chose among eight for a low energy, a clean gap, a small field in the channel and a usual density. The cell was aged until 47 anneals and pushes with PET-MAD proposed nothing that r²SCAN put 0.01 eV lower. r²SCAN then relaxed its atoms and its period. A real interface has many local structures, and this is only one. The alloy's order has two planes of pure Ge and two of half Ge in turn, which a trend with depth will follow.", "method": "Plane-wave PAW DFT in our DFT code, with waves that fade out about a cutoff of 510 eV and end at 561, the one k-point (¼, ¼, ¼) and 0.01 eV of Gaussian smearing. The meta-GGA r²SCAN and the screened hybrid HSE06 each relaxed all the atoms, at a fixed lattice. The learned potential PET-MAD, which knows no charge, relaxed 78 starts near this site and proposed 12 forms. Rough neutral single points, and then the relaxed states' orbitals, suggested which charges could be stable with the Fermi level between about -1.6 and 2.5 eV on HSE06's scale below. No charge past ±4 was tried, nor past ±2 in a cell that differs from the clean one only by an O atom or an added H. r²SCAN relaxed the likeliest forms, and some that were built by rule, with the charge +1, 0, −1 or −2. In each charge that it held, it also relaxed any new form among the lowest two that another learned potential found from those forms and 32 or more distortions. That search had two rounds, whose starts and forms are counted together, repeats included. The second had more and other distortions, and handed up to twice as many forms to r²SCAN. HSE06 relaxed the lowest of them and further starts, with the charge +1, 0, −1 or −2. Each charge's lowest state was then solved again, in every functional, with a free spin and a search for lower electronic states. A charge counts only if it stays at the defect. Its periodic images are removed by this study's own solution of Komsa and Pasquarello's model, with a Gaussian charge and a fitted dipole between layers of calculated permittivity, lined up at the far atoms. As a check, HSE06 relaxed each state again in a cell of twice the area, without that search. A layer's band edges are calculated apart, in the same functional on a k-mesh, and lined up by the potential at its inner atoms. They are the bulk material's, and lack a thin layer's confinement, though a monolayer's are those of the lone sheet. A crystal's have r²SCAN's shift from spin–orbit coupling, which nothing else has, and a glass's lie in the tails of its bands. No energy has vibrations or temperature.", "known_errors": "Against 10 measured levels of dangling bonds at Si and SiC under SiO₂, HSE06 was 0.58 eV off on average (28% of the gap). That failed our check, as it did no better between like cases than predicting no change. On Si its +1/0 levels were on average 0.31 eV too low (28%), and its 0/−1 levels 0.13 eV too high (12%). On SiC those of a C adatom over a second-layer C, which may not be the measured centre, were 2.01 eV too high (62%). Against 46 measured levels of main-group defects in bulk crystals, placed in the middle of such stacks' channels, HSE06 gave a value for 43, and was 0.13 eV off on average (7% of the gap). That missed our marks, but beat predicting no change between like cases. Against 24 measured levels of transition metals placed likewise, HSE06 was 0.18 eV off on average (13% of the gap). That passed our check. Against 9 measured levels in insulators, which are less surely assigned, HSE06 gave a value for 7, and was 0.54 eV off on average (8% of the insulator's calculated gap), mostly too low. That missed our marks, but beat predicting no change between like cases. Against 36 measured valence offsets at insulators, HSE06 was 0.73 eV off on average (36% of their size), mostly too low. That missed our marks, but beat predicting no change between like cases. HSE06's isotropic hyperfine couplings were a median of 22% from 9 measured ones. That missed our marks, but beat predicting no change between like cases. This stack's HSE06 barrier for electrons from Si₀.₂₅Ge₀.₇₅ into amorphous SiO₂, as a mean over its interfaces, is 0.81 eV (26%) under one laboratory's measurement. A 4×4 k-mesh moved r²SCAN's formation energies of seven defects by up to 0.03 eV (about 1%) in a stack on Si that is 12 Å wide, and a Si vacancy's by 0.18 eV (about 5%) in one of 11 Å. The search for forms had one round unless the method says two, and it can miss a lower one, above all in a glass. After one round, a harder search put some charge over 0.1 eV lower in r²SCAN in 18 of 70 random defects, by 0.55 eV on average (19% of those formation energies) and up to 1.3. After two, a third round did so in 8 of 50 others, by 0.47 eV on average (23% of those formation energies) and up to 1.0. A state with fewer than two unpaired electrons had our DFT code's light search for lower electronic states, and its standard one lowered none of 180 such states. In 139 defects, VASP's r²SCAN levels on the same structures differed by 0.02 eV on average (0.8% of the first layer's HSE06 gap).", "notes": ["In HSE06's charge −1 and −2 the defect's rebonding has left Si90 short of a bond, about 5 Å away and 2.5 Å into the Si₀.₂₅Ge₀.₇₅ from interface 1, relaxed Si₀.₂₅Ge₀.₇₅(001) under SiO₂. In charge −1 an unpaired electron is centred there. In HSE06's charge −1 and −2 the defect's rebonding has left Ge91 short of a bond, about 4 Å away and 2.2 Å into the Si₀.₂₅Ge₀.₇₅ from interface 1, relaxed Si₀.₂₅Ge₀.₇₅(001) under SiO₂. A carrier on such an atom counts as staying at the defect, but the place given and the model of the images don't follow it there. ", "In HSE06's charge 0 the added atom has displaced one of the stack's own, which leaves O154 as the interstitial. ", "The defect may have further levels in its own layer's wider gap, since a charge whose orbital lies in the bands of Si₀.₂₅Ge₀.₇₅ can't be kept on it here.", "In charge −1 it lies 0.1 Å into the Si₀.₂₅Ge₀.₇₅ from interface 1, relaxed Si₀.₂₅Ge₀.₇₅(001) under SiO₂.", "At a level outside the gap of Si₀.₂₅Ge₀.₇₅, one of the two charges would in time give its carrier to those bands. It stays at the defect here, since this thin cell's gap is wider or its own atoms hold it."], "conventions": "Edges, levels and orbitals count from each functional's own valence edge of Si₀.₂₅Ge₀.₇₅, where that layer comes nearest to the defect. A formation energy has the Fermi level there, and exchanges atoms with O₂ molecules. Atoms keep their numbers in the clean stack. The near atoms' places count from the defect's centre, with z across the layers. Each is at its periodic image nearest that, so a bond may cross the cell's edge. An IAO charge is an atom's charge in our DFT code's intrinsic atomic orbitals. A distortion includes any shift of whole layers against each other, which so small a cell can exaggerate.", "band_edges_eV": {"HSE06": {"Si₀.₂₅Ge₀.₇₅": {"valence": 0.0, "conduction": 0.83}, "amorphous SiO₂": {"valence": -4.35, "conduction": 3.12}}, "HISS": {"Si₀.₂₅Ge₀.₇₅": {"valence": 0.0, "conduction": 1.11}, "amorphous SiO₂": {"valence": -4.92, "conduction": 3.62}}, "TASK": {"Si₀.₂₅Ge₀.₇₅": {"valence": 0.0, "conduction": 0.82}, "amorphous SiO₂": {"valence": -4.1, "conduction": 4.4}}, "r²SCAN": {"Si₀.₂₅Ge₀.₇₅": {"valence": 0.0, "conduction": 0.48}, "amorphous SiO₂": {"valence": -3.72, "conduction": 2.64}}, "G₀W₀ from HSE06, in the bulk crystal, on HSE06's scale, with no like correction to the defect's levels": {"known_error": "G₀W₀'s edges aren't shown to be better than the hybrids'. It has no vertex terms or vibrations, its gap of Si is 1.41 eV, or 26% over the 1.12 measured at room temperature, and a start from r²SCAN made seven crystals' gaps 6 to 15% narrower.", "Si₀.₂₅Ge₀.₇₅": {"valence": -0.53, "conduction": 0.48}}}, "lowest held charges as the Fermi level rises through the gap of Si₀.₂₅Ge₀.₇₅": {"HSE06": ["0"], "HISS": ["0"], "TASK": ["0"], "r²SCAN": ["0"]}, "charge_transition_levels": [{"charges": "0/−1", "eV": {"HSE06": 2.87, "HISS": 3.22, "TASK": 2.97, "r²SCAN": 2.56}, "against Si₀.₂₅Ge₀.₇₅": {"over the conduction edge": ["HSE06", "HISS", "TASK", "r²SCAN"]}, "in_HSE06": {"both_charges_can_be_the_lowest": false, "mass_weighted_distortion_angstrom_root_u": 12.6, "note": "The two charges differ in their bonds, so the distortion and any relaxation energy include that rebonding, which may have a barrier.", "from the edges of Si₀.₂₅Ge₀.₇₅, eV": {"over_valence": 2.87, "under_conduction": -2.04}, "from the edges of amorphous SiO₂, eV": {"over_valence": 7.22, "under_conduction": 0.25}, "eV in a cell of twice the area": 2.83}}, {"charges": "0/−2", "eV": {"HSE06": 1.65, "HISS": 2.0, "TASK": 1.68, "r²SCAN": 1.39}, "against Si₀.₂₅Ge₀.₇₅": {"over the conduction edge": ["HSE06", "HISS", "TASK", "r²SCAN"]}, "in_HSE06": {"both_charges_can_be_the_lowest": true, "mass_weighted_distortion_angstrom_root_u": 12.5, "note": "The two charges differ in their bonds, so the distortion and any relaxation energy include that rebonding, which may have a barrier.", "from the edges of Si₀.₂₅Ge₀.₇₅, eV": {"over_valence": 1.65, "under_conduction": -0.82}, "from the edges of amorphous SiO₂, eV": {"over_valence": 6.0, "under_conduction": 1.47}, "eV in a cell of twice the area": 1.67}}, {"charges": "−1/−2", "eV": {"HSE06": 0.43, "HISS": 0.77, "TASK": 0.38, "r²SCAN": 0.23}, "against Si₀.₂₅Ge₀.₇₅": {"in the gap": ["HSE06", "HISS", "TASK", "r²SCAN"]}, "in_HSE06": {"both_charges_can_be_the_lowest": false, "mass_weighted_distortion_angstrom_root_u": 3.3, "from the edges of Si₀.₂₅Ge₀.₇₅, eV": {"over_valence": 0.43, "under_conduction": 0.4}, "from the edges of amorphous SiO₂, eV": {"over_valence": 4.78, "under_conduction": 2.69}, "at the fixed atoms of charge −1": {"relaxation_energy_eV": 0.35}, "eV in a cell of twice the area": 0.52}}], "U = E(q+1) + E(q−1) − 2E(q), in eV, by q": {"−1": {"HSE06": -2.44, "HISS": -2.44, "TASK": -2.59, "r²SCAN": -2.33}}, "charge_states": [{"charge": "0", "formation_energy_eV": {"HSE06": -3.85, "HISS": -4.23, "r²SCAN": -4.04}, "in_HSE06": {"net_spin_moment_mu_B": 0, "atoms": [{"atom": "O213", "bonds_angstrom": {"Si141": 1.606, "Si104": 1.624}, "bond_angles_degrees": [140.5], "iao_charge": -0.91}, {"atom": "Si99", "bonds_angstrom": {"O154": 1.61, "O182": 1.648, "Si92": 2.381, "Ge91": 2.422}, "bond_angles_degrees": [98.4, 100.5, 100.5, 110.2, 117.5, 123.6], "iao_charge": 1.06, "iao_charge_in_the_clean_stack": 0.56}, {"atom": "Si104", "bonds_angstrom": {"O154": 1.604, "O213": 1.624, "Si96": 2.353, "Ge89": 2.371}, "bond_angles_degrees": [99.2, 101.6, 104.1, 114.1, 115.6, 118.4], "iao_charge": 1.09, "iao_charge_in_the_clean_stack": 0.56}, {"atom": "Si141", "bonds_angstrom": {"O213": 1.606, "O212": 1.612, "O151": 1.621, "O178": 1.632}, "bond_angles_degrees": [106.6, 106.9, 108.1, 108.5, 111.6, 114.9], "iao_charge": 1.84, "iao_charge_in_the_clean_stack": 1.83}, {"atom": "O154", "bonds_angstrom": {"Si104": 1.604, "Si99": 1.61}, "bond_angles_degrees": [174.8], "iao_charge": -0.92, "iao_charge_in_the_clean_stack": -0.9}], "new_bonds_angstrom": {"Si99–O154": 1.61, "Si104–O213": 1.62, "Si141–O213": 1.61}, "broken_bonds_angstrom": {"Si99–Si104": 3.21, "Si141–O154": 4.15}, "largest_move_of_a_host_atom_angstrom": {"within 5 Å": 2.34, "beyond": 0.29}, "included_correction_for_periodic_images_eV": 0.0, "near_atoms_angstrom": {"O213": [0.0, 0.0, 0.0], "Si141": [-0.82, 1.1, 0.84], "Si104": [0.37, -0.38, -1.53], "O154": [1.47, -1.55, -1.39], "O151": [-2.1, 0.34, 1.48], "O212": [-1.4, 2.2, -0.19], "O178": [0.2, 1.77, 1.92], "Ge89": [1.6, 1.29, -2.68], "Si96": [-1.28, -1.57, -2.72], "Si123": [-3.09, -0.92, 1.37], "O201": [-3.22, -1.55, -0.13], "O196": [0.39, -0.15, 3.57], "Si127": [0.87, 1.37, 3.35], "O209": [0.32, -3.55, 1.11], "O195": [3.41, 1.89, 0.15], "Si101": [-2.52, 2.72, -1.3], "Si99": [2.67, -2.62, -1.31], "O182": [2.83, -2.77, 0.32], "Si92": [4.29, -1.57, -2.71], "Ge91": [1.59, -4.44, -2.5]}}, "change of HSE06's formation energy in a cell of twice the area, eV": -0.02, "higher_forms_without_the_electronic_search": {"r²SCAN": [{"eV_higher": 0.37, "net_spin_moment_mu_B": 0, "new_bonds_angstrom": {"Si92–O154": 1.65, "Si99–O154": 1.62, "Si104–O213": 1.65, "Si141–O213": 1.61}, "broken_bonds_angstrom": {"Si92–Si99": 3.04, "Si104–O154": 3.49, "Si141–O154": 5.96}}, {"eV_higher": 1.65, "net_spin_moment_mu_B": 0, "new_bonds_angstrom": {"Ge89–O154": 1.79, "Si104–O213": 1.65, "Si141–O213": 1.63}, "broken_bonds_angstrom": {"Ge89–Si104": 3.13, "Si141–O154": 2.98}}, {"eV_higher": 3.01, "net_spin_moment_mu_B": 0, "new_bonds_angstrom": {"Si97–O213": 1.68, "Si99–O213": 1.64}, "broken_bonds_angstrom": {"Si90–Si97": 3.16, "Ge91–Si99": 3.64}}]}}, {"charge": "−1", "formation_energy_eV": {"HSE06": -0.98, "HISS": -1.01, "r²SCAN": -1.48}, "in_HSE06": {"net_spin_moment_mu_B": 1, "atoms": [{"atom": "O213", "bonds_angstrom": {"Si97": 1.626, "Si99": 1.687}, "bond_angles_degrees": [130.8], "iao_charge": -0.92}, {"atom": "Si90", "bonds_angstrom": {"Si98": 2.349, "Ge81": 2.389, "Ge82": 2.392}, "bond_angles_degrees": [110.6, 111.5, 117.3], "iao_charge": -0.05, "iao_charge_in_the_clean_stack": -0.08}, {"atom": "Si97", "bonds_angstrom": {"O213": 1.626, "O195": 1.626, "Ge100": 2.386, "Ge89": 2.422}, "bond_angles_degrees": [90.5, 97.9, 100.9, 115.1, 119.0, 122.1], "iao_charge": 1.05, "iao_charge_in_the_clean_stack": 0.59}, {"atom": "Ge91", "bonds_angstrom": {"Ge88": 2.479, "Ge81": 2.495, "Ge102": 2.521}, "bond_angles_degrees": [98.1, 99.1, 105.3], "iao_charge": -0.15, "iao_charge_in_the_clean_stack": -0.08}, {"atom": "Si99", "bonds_angstrom": {"O182": 1.642, "O213": 1.687, "Si104": 2.389, "Si92": 2.409}, "bond_angles_degrees": [82.1, 91.3, 93.0, 114.4, 117.2, 128.4], "iao_charge": 0.93, "iao_charge_in_the_clean_stack": 0.56}], "new_bonds_angstrom": {"Si97–O213": 1.63, "Si99–O213": 1.69}, "broken_bonds_angstrom": {"Si90–Si97": 3.77, "Ge91–Si99": 2.77}, "largest_move_of_a_host_atom_angstrom": {"within 5 Å": 1.1, "beyond": 0.27}, "hirshfeld_spins": {"Si90": 0.52}, "hyperfine_couplings_MHz": [{"atom": "Si90", "isotope": "Si-29", "isotropic": -215.1, "principal_values": [-344.7, -150.6, -150.0]}, {"atom": "Ge76", "isotope": "Ge-73", "isotropic": -21.0, "principal_values": [-25.3, -19.3, -18.6]}, {"atom": "Ge77", "isotope": "Ge-73", "isotropic": -15.8, "principal_values": [-19.2, -14.3, -13.8]}, {"atom": "Si98", "isotope": "Si-29", "isotropic": 10.9, "principal_values": [5.3, 12.6, 14.8]}], "localised_orbitals": [{"eV": 0.97, "spin": "down", "filling": 0.0, "share_on_the_near_atoms": 0.59, "largest_shares": {"Si90": 0.37}}], "included_correction_for_periodic_images_eV": 0.05, "near_atoms_angstrom": {"O154": [0.01, -0.17, -0.06], "Si141": [-0.74, 0.99, 0.76], "Si104": [0.48, -0.65, -1.57], "O212": [-1.34, 2.09, -0.25], "O178": [0.29, 1.67, 1.84], "O151": [-2.01, 0.29, 1.49], "O213": [2.91, -0.42, -0.34], "Si99": [2.48, -1.87, -1.09], "Ge89": [1.59, 1.2, -2.63], "Si96": [-1.25, -1.65, -2.75], "Si123": [-3.02, -0.96, 1.35], "O201": [-3.13, -1.58, -0.14], "O196": [0.5, -0.19, 3.57], "Si97": [3.34, 1.02, -0.97], "Si127": [0.93, 1.33, 3.29], "O182": [2.53, -2.71, 0.32], "O209": [0.21, -3.68, 1.24], "Si101": [-2.47, 2.71, -1.29], "O195": [3.36, 1.95, 0.37], "Ge88": [0.17, -3.08, -4.04], "Ge91": [1.69, -4.17, -2.41], "Si92": [4.23, -1.59, -2.73], "Ge102": [0.28, 5.32, -1.23], "Ge100": [5.45, 0.12, -1.61], "Si90": [4.44, 4.15, -2.76], "Ge82": [-5.38, 2.69, -4.05], "Ge81": [2.9, 5.52, -3.96], "Si98": [-5.49, 5.42, -1.26]}}, "change of HSE06's formation energy in a cell of twice the area, eV": -0.06, "higher_forms_without_the_electronic_search": {"r²SCAN": [{"eV_higher": 0.45, "net_spin_moment_mu_B": 1, "new_bonds_angstrom": {"Si97–O213": 1.8, "Si99–O213": 1.8, "Si104–O213": 1.86}, "broken_bonds_angstrom": {"Si90–Si97": 3.28}}, {"eV_higher": 0.66, "net_spin_moment_mu_B": 1, "new_bonds_angstrom": {"Si97–O213": 1.67, "Si104–O213": 1.7}, "broken_bonds_angstrom": {"Si90–Si97": 3.2, "Si96–Si104": 2.71}}]}}, {"charge": "−2", "formation_energy_eV": {"HSE06": -0.55, "HISS": -0.24, "r²SCAN": -1.25}, "in_HSE06": {"net_spin_moment_mu_B": 0, "atoms": [{"atom": "O213", "bonds_angstrom": {"Si97": 1.642, "Si99": 1.679}, "bond_angles_degrees": [133.4], "iao_charge": -0.93}, {"atom": "Si90", "bonds_angstrom": {"Si98": 2.36, "Ge82": 2.419, "Ge81": 2.421}, "bond_angles_degrees": [100.4, 100.7, 106.5], "iao_charge": -0.26, "iao_charge_in_the_clean_stack": -0.08}, {"atom": "Si97", "bonds_angstrom": {"O195": 1.635, "O213": 1.642, "Ge100": 2.386, "Ge89": 2.418}, "bond_angles_degrees": [89.2, 95.5, 97.5, 114.3, 119.3, 124.8], "iao_charge": 1.02, "iao_charge_in_the_clean_stack": 0.59}, {"atom": "Ge91", "bonds_angstrom": {"Ge88": 2.483, "Ge81": 2.503, "Ge102": 2.525}, "bond_angles_degrees": [97.5, 102.4, 104.5], "iao_charge": -0.17, "iao_charge_in_the_clean_stack": -0.08}, {"atom": "Si99", "bonds_angstrom": {"O182": 1.649, "O213": 1.679, "Si104": 2.387, "Si92": 2.408}, "bond_angles_degrees": [82.1, 90.7, 93.5, 115.1, 116.7, 128.1], "iao_charge": 0.93, "iao_charge_in_the_clean_stack": 0.56}], "new_bonds_angstrom": {"Si97–O213": 1.64, "Si99–O213": 1.68}, "broken_bonds_angstrom": {"Si90–Si97": 3.3, "Ge91–Si99": 2.79}, "largest_move_of_a_host_atom_angstrom": {"within 5 Å": 1.04, "beyond": 0.21}, "included_correction_for_periodic_images_eV": 0.09, "near_atoms_angstrom": {"O154": [0.01, -0.18, -0.06], "Si141": [-0.74, 0.98, 0.75], "Si104": [0.47, -0.66, -1.58], "O178": [0.29, 1.66, 1.83], "O212": [-1.34, 2.09, -0.26], "O151": [-2.01, 0.29, 1.48], "O213": [2.91, -0.39, -0.4], "Ge89": [1.58, 1.2, -2.63], "Si99": [2.49, -1.85, -1.11], "Si123": [-3.03, -0.95, 1.33], "Si96": [-1.26, -1.66, -2.75], "O201": [-3.14, -1.58, -0.15], "O196": [0.51, -0.2, 3.57], "Si97": [3.35, 1.07, -0.99], "Si127": [0.93, 1.33, 3.28], "O182": [2.54, -2.68, 0.32], "O209": [0.22, -3.67, 1.22], "Si101": [-2.48, 2.71, -1.31], "O195": [3.38, 1.88, 0.42], "Ge88": [0.18, -3.08, -4.03], "Ge91": [1.72, -4.19, -2.42], "Si92": [4.24, -1.59, -2.74], "Ge102": [0.28, 5.33, -1.25], "Ge100": [5.46, 0.13, -1.63], "Si90": [4.2, 3.87, -2.51], "Ge82": [-5.44, 2.77, -3.97], "Ge81": [2.98, 5.45, -3.89], "Si98": [-5.57, 5.33, -1.35]}}, "change of HSE06's formation energy in a cell of twice the area, eV": 0.03, "higher_forms_without_the_electronic_search": {"r²SCAN": [{"eV_higher": 0.5, "net_spin_moment_mu_B": 0, "new_bonds_angstrom": {"Si97–O213": 1.65, "Si104–O213": 1.76}, "broken_bonds_angstrom": {"Si90–Si97": 3.23}}]}}], "to_add_to_HSE06's_formation_energies_eV": {"with O from amorphous SiO₂ that is in equilibrium with the element Si": 4.29}, "charges_tried_and_not_held": {"HSE06": {"+1": "a hole lay in the stack's own filled states, wholly or in part"}, "r²SCAN": {"+1": "a hole lay in the stack's own filled states, wholly or in part"}}, "agreement_of_the_functionals": {"formation_energies_of_one_sign": "3 of 3"}, "run_times": ["r²SCAN relaxation in our DFT code (212 atoms): 55 s on 16 vCPUs (AMD EPYC).", "search of the defect's forms with the learned potential PET-MAD, 2 runs (213 atoms): 291 to 452 s each on 16 vCPUs (AMD EPYC, Intel Xeon).", "r²SCAN single point with a search for lower states in our DFT code (212 atoms): 140 s on 16 vCPUs (AMD EPYC).", "r²SCAN rough single points on the proposed forms in our DFT code, 4 runs (213 atoms): 77 to 130 s each on 16 vCPUs (AMD EPYC 9755, Intel Xeon 6975P-C).", "r²SCAN relaxation in our DFT code, 16 runs (212 to 213 atoms): 10 to 26 s each on one H100.", "relaxations with a learned potential, and not DFT, 6 runs (213 atoms): 7 to 13 s each on one shared H100.", "r²SCAN single point with a search for lower states in our DFT code, 4 runs (213 atoms): 12 to 21 s each on one H100.", "HSE06 relaxation in our DFT code (212 atoms): 328 s on 16 vCPUs (AMD EPYC).", "HSE06 single point with a search for lower states in our DFT code (212 atoms): 38 s on one H200.", "HSE06 relaxation in our DFT code, 8 runs (213 to 425 atoms): 15 to 90 s each on one H100.", "HSE06 single point with a search for lower states in our DFT code, 4 runs (213 atoms): 38 to 46 s each on one H100.", "HISS single point with a search for lower states in our DFT code, 4 runs (212 to 213 atoms): 53 to 78 s each on one H100.", "TASK single point with a search for lower states in our DFT code, 3 runs (213 atoms): 14 to 21 s each on one H100.", "TASK single point with a search for lower states in our DFT code (212 atoms): 139 s on 16 vCPUs (AMD EPYC).", "HSE06 relaxation in our DFT code (424 atoms): 44 s on one H200."]}